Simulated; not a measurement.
{"formula": "C2H3N3O5SZn2", "space_group": "Pnma", "property": "band gap under pressure", "method": {"name": "r²SCAN+rVV10, from cells of slightly less and more volume with the shape and atoms relaxed, at 0 K", "program": "dft", "known_error": "In our tests of r²SCAN on nine mostly stiff crystals without moments, the gap's dE/d ln V was on average 1.0 eV from the measured one and its dE/dP 7 meV per GPa, though a soft crystal's error per GPa can be many times that."}, "notes": ["The remaining notes are on the crystal's structure and ground state.", "The gap in r²SCAN+rVV10 is typically 20 to 30% too narrow, by our tests."], "caution": "Some of these results are doubtful; see the notes after them.", "values": {"gap_slope_with_pressure_meV_per_GPa": null, "gap_slope_with_log_volume_eV": null, "least_direct_gap_slope_with_log_volume_eV": null, "hydrostatic_bulk_modulus_GPa": 54.1}, "structure": {"cell": {"a": 7.258, "b": 6.784, "c": 13.693}, "sites": [["Zn", "4a", 0, 0, 0], ["Zn", "4c", 0.1847, 0.25, 0.4129], ["C", "8d", 0.1296, 0.0935, 0.2123], ["O", "4c", 0.0263, 0.25, 0.6403], ["O", "4c", 0.3491, 0.25, 0.5275], ["O", "4c", 0.4377, 0.25, 0.0317], ["O", "8d", 0.2468, 0.5734, 0.4138], ["N", "4c", 0.1609, 0.25, 0.2708], ["N", "8d", 0.0824, 0.1492, 0.1237], ["H", "4c", 0.2619, 0.25, 0.5817], ["H", "8d", 0.1382, 0.5575, 0.2361], ["S", "4c", 0.3733, 0.25, 0.9287]], "relaxed_in": "r²SCAN+rVV10", "starting_structure": "a measured one from the Crystallography Open Database"}, "ground_state": {"method": "r²SCAN+rVV10", "program": "dft", "energy_above_hull_meV_per_atom": 164, "band_gap_eV": 4.97, "magnetic_order": "none"}, "notes_on_the_results": {"notes": ["With 2% less and more volume (steps of 0.02 in ln V), and the shape and atoms relaxed, the pressure changes by +1.13 and −1.03 GPa, which is a bulk modulus of 54.1 GPa. Each 1% of volume changes a by 0.59%, b by 0.25% and c by 0.15%.", "The r²SCAN+rVV10 gap changes by −72 meV when squeezed and by +13 meV when stretched. Those make no single slope. The squeezed side alone gives a dE/d ln V of 3.62 eV and the stretched side 0.65, and neither counts as a result.", "The least direct gap changes by −4 meV when squeezed and by −13 meV when stretched. Those make no single slope. The squeezed side alone gives a dE/d ln V of 0.22 eV and the stretched side −0.64, and neither counts as a result."]}, "run_times": {"this_property": ["r²SCAN+rVV10 relaxation in a fixed cell, 6 runs (64 atoms, 64 k-points): from 38 s (2 steps) to 1.8 min (8 steps) on 16 vCPUs, summing to 7.3 min.", "r²SCAN+rVV10 single point with band energies, 3 runs (64 atoms, 18 k-points, bands at 34 k-points): 16 to 32 s each on 16 vCPUs (Intel Xeon), summing to 65 s.", "Together these used 2.2 vCPU-hours."]}}